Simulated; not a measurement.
{"formula": "Mg2NF", "space_group": "I4_1/amd", "property": "point defect", "of": {"defect": "C on N's site"}, "method": {"name": "HSE06 supercell at one k-point, with the atoms held where r²SCAN left them after a search in PBEsol, and corrected for its size", "program": "VASP 6.6.1, with our DFT code for the band gap and the permittivities, and pydefect 0.10.1 for the correction", "known_error": "Only two deep acceptors' levels were checked, which were 0.06 and 0.13 eV deeper than measured."}, "notes": ["Charges from +3 to −1 were calculated, in a supercell of 72 atoms whose images lie 10.1 Å apart. There, at one mean-value k-point, away from Γ, VASP relaxed 15 defect structures with PBEsol, and then, with r²SCAN, the best at each charge that the defect held. A relaxation stops, often at its first step in the second functional, once it is predicted to gain under 4 meV more in the first or 8 meV in the second, and that gain is counted. One that runs out of steps may have up to 50 meV left. The size correction (after Kumagai and Oba) uses a static permittivity of 9.0 to 12.5 by axis.", "Each charge's spin was chosen at a k-point that splits degenerate levels, and in PBEsol unless another came close there, so a higher one may be the true one. Only the nearest neighbours are listed, so longer bonds may be left out.", "The remaining notes are on the crystal's structure and ground state.", "The gap in r²SCAN is typically 20 to 30% too narrow, by our tests."], "caution": "Some of these results are doubtful; see the notes after them.", "structure": {"origin_choice": 2, "cell": {"a": 4.173, "c": 10.054}, "sites": [["Mg", "8e", 0, 0.25, 0.0874], ["N", "4a", 0, 0.75, 0.125], ["F", "4b", 0, 0.25, 0.375]], "relaxed_in": "r²SCAN", "starting_structure": "a calculated one from the Materials Project"}, "values": {"host_band_gap_eV": 3.6, "stable_charges": [1, 0, -1], "further_charges_may_be_stable": true, "transition_levels": [{"charges": "+1/0", "above_valence_band_eV": 0.78, "below_conduction_band_eV": 2.82}, {"charges": "0/-1", "above_valence_band_eV": 1.67, "below_conduction_band_eV": 1.93}]}, "ground_state": {"method": "r²SCAN", "program": "our DFT code", "energy_above_hull_meV_per_atom": 4, "magnetic_order": "none"}, "notes_on_the_results": {"notes": ["VASP then ran HSE06 on four of the defect's structures and on the perfect cell, with the atoms held. Those are the states that were stable in r²SCAN or might become so, and the hybrid hasn't tested any other charge. The valence-band top is the perfect cell's highest level, moved by r²SCAN's step from its k-point to the true top, and the gap of 3.6 eV is HSE06's by our DFT code.", "The study in r²SCAN has these doubts. At a charge of +2, but for the move of the valence-band top to HSE06's, holes are bound hardly more deeply than in the perfect crystal, if at all, and may lie on the host. So that charge isn't counted. Whether a charge more positive than +1 is stable isn't known, since that turns on an energy that this method can't give. The hybrid ran only on its structures, so a level beside a charge of +2 isn't settled here either.", "As the Fermi level rises through the gap, the defect's charge goes from +1 to 0, then −1. (+1/0) lies 0.78 eV above the valence-band top and 2.82 eV below the conduction-band bottom. (0/−1) lies 1.67 eV above the valence-band top and 1.93 eV below the conduction-band bottom.", "Counting from the valence-band top, the study from r²SCAN's energies, in the same gap, has (+2/+1) at 0.05 eV; (+1/0) at 0.89 eV; (0/−1) at 1.82 eV. Not all of that study's levels are settled.", "At a charge of −1, it has 6 Mg at 2.12 to 2.15 Å, where N had 6 Mg at 2.13 Å. At a charge of 0, with one unpaired electron and 63% of the atoms' spin on one C, it has 6 Mg at 2.16 to 2.24 Å, where N had 6 Mg at 2.13 Å. At a charge of +1, with two unpaired electrons and 65% of the atoms' spin on one C, it has 6 Mg at 2.22 to 2.34 Å, where N had 6 Mg at 2.13 Å.", "HSE06 often makes so wide a gap too narrow, by a few tenths of an eV or, in the widest, by over 2 eV, so levels may lie further from one edge or both than is given, and one just inside the true gap may be missed."]}, "run_times": {"this_property": ["Our DFT code, r²SCAN single point (8 atoms, 128 k-points): 5 s on 4 vCPUs (AMD EPYC).", "Our DFT code, HSE06 single point with band energies (8 atoms, 147 k-points, bands at 2 k-points): 20 s on 16 vCPUs (AMD EPYC).", "Our DFT code, r²SCAN single point with band energies (8 atoms, 243 k-points, bands at 4 k-points): 4 s on 4 vCPUs (AMD EPYC).", "Our DFT code, r²SCAN DFPT Γ-point phonons, permittivity and Born charges with their ground state (8 atoms, 200 k-points, further k-points of its own for the field's response): 12 s on 16 vCPUs (AMD EPYC).", "pydefect, finite-size charge corrections, 19 runs: 2 to 3 s each on 4 vCPUs, summing to 47 s.", "Its runs, timed or not, include those on the perfect crystal, and the semilocal search for the defect's structures."]}}